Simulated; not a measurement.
{"formula": "As2O5", "space_group": "P4_12_12", "property": "lattice thermal conductivity", "of": {"temperature_K": 300}, "method": {"name": "the phonons' Boltzmann equation with three-phonon, four-phonon and isotope scattering, and wave-like tunnelling between branches, on forces from r²SCAN", "program": "The DFT code, phono3py 4.13 and FourPhonon 1.3, with our own scripts for the force constants", "known_error": "In our test of r²SCAN near 300 K on 44 crystals that are bonded in three dimensions, it lay typically 13% above single crystals' measured values and 50% above polycrystals', and one in ten was off by a factor of 2."}, "notes": ["The conductivity is a mean over directions, for the perfect lattice as it is at 0 K, whether or not that survives to this temperature.", "The force constants were fitted to the forces in 50 randomly displaced supercells, with Born charges found by perturbation theory with r²SCAN.", "The strongest bonds set the cubic forces' share, which says little of a loosely held atom.", "The carriers' medians are weighted by the heat that each mode carries, and that of the free path needn't be the product of the other two. These medians follow whichever modes still carry the heat, so more scattering can raise them.", "The carriers' speed along a direction is only its part that way, and the figures that name no direction are of the mean.", "Branches are counted from the lowest at each wavevector.", "The phonons' mesh has 225 wavevectors, and a listed mode's share of the heat is that of all its equivalent wavevectors together. The modes nearest Γ also stand for the longer waves that the mesh misses, so their shares, and those of the lowest frequencies, depend on the mesh.", "Tunnelling between branches is in the conductivity, and is left out of the shares of the heat and of the medians.", "The grains' walls are taken to scatter every phonon. The values by axis within one grain have the bulk crystal's tunnelling.", "An element's sites are numbered in the order in which the structure lists them.", "Wavevectors q are in the reciprocal axes of the conventional cell.", "The remaining notes are on the crystal's structure and ground state.", "A measured crystal that otherwise matches it is reported with a distortion to a lower symmetry, which the calculated one lacks.", "The gap in r²SCAN is typically 20 to 30% too narrow, by our tests."], "values": {"conductivity_W_per_m_K": 5.0, "conductivity_by_axis_W_per_m_K": {"a": 3.3, "b": 3.3, "c": 8.6}, "isotopically_pure_conductivity_W_per_m_K": 5.1, "conductivity_in_100_nm_grains_W_per_m_K": 3.9, "conductivity_by_axis_within_one_100_nm_grain_W_per_m_K": {"a": 2.5, "b": 2.5, "c": 6.8}, "frequency_below_which_heat_is_carried_in_100_nm_grains_cm-1": {"50%": 96, "90%": 229}, "percent_of_heat_by_the_lowest_three_branches_in_100_nm_grains": 44, "lattice_thermal_diffusivity_mm2_per_s": 2.2, "isochoric_heat_capacity_MJ_per_m3_K": 2.3, "heat_carriers": {"median_free_path_nm": 18, "median_speed_km_per_s": 3.0, "median_lifetime_ps": 6.1, "percent_of_heat_capacity_that_carries_half_the_heat": 1.9}, "heat_carriers_along_the_best_direction": {"median_speed_km_per_s": 2.7, "median_lifetime_ps": 5.6, "percent_of_heat_capacity_that_carries_half_the_heat": 2.0}, "heat_carriers_along_the_worst_direction": {"median_speed_km_per_s": 2.4, "median_lifetime_ps": 6.8, "percent_of_heat_capacity_that_carries_half_the_heat": 0.44}, "frequency_below_which_heat_is_carried_cm-1": {"50%": 84, "90%": 193}, "percent_of_heat_by_frequency_cm-1": {"0 to 50": 24, "50 to 100": 37, "100 to 150": 23, "150 to 200": 6, "200 to 250": 3, "250 to 300": 2, "over 300": 5}, "percent_of_heat_by_branch": {"1": 23, "2": 18, "3": 11, "4": 8, "5": 3, "6": 7, "7 to 84": 29}, "modes_that_carry_the_most_heat": [{"branch": 1, "at": "q = (1/5, 0, 0)", "equivalent_wavevectors": 4, "frequency_cm-1": 30, "speed_km_per_s": 3.7, "lifetime_ps": 43, "percent_of_heat": 4.9}, {"branch": 2, "at": "q = (0, 0, 1/9)", "equivalent_wavevectors": 2, "frequency_cm-1": 32, "speed_km_per_s": 4.1, "lifetime_ps": 54, "percent_of_heat": 4.0}, {"branch": 3, "at": "q = (1/5, 0, 0)", "equivalent_wavevectors": 4, "frequency_cm-1": 34, "speed_km_per_s": 4.2, "lifetime_ps": 26, "percent_of_heat": 3.9}, {"branch": 1, "at": "q = (0, 0, 1/9)", "equivalent_wavevectors": 2, "frequency_cm-1": 31, "speed_km_per_s": 3.8, "lifetime_ps": 47, "percent_of_heat": 3.0}, {"branch": 6, "at": "q = (1/5, 1/5, 0)", "equivalent_wavevectors": 4, "frequency_cm-1": 72, "speed_km_per_s": 6.0, "lifetime_ps": 10, "percent_of_heat": 2.7}, {"branch": 4, "at": "q = (1/5, 0, 0)", "equivalent_wavevectors": 4, "frequency_cm-1": 46, "speed_km_per_s": 4.8, "lifetime_ps": 10, "percent_of_heat": 2.0}, {"branch": 2, "at": "q = (1/5, 0, 1/9)", "equivalent_wavevectors": 8, "frequency_cm-1": 44, "speed_km_per_s": 3.6, "lifetime_ps": 9.5, "percent_of_heat": 2.0}, {"branch": 1, "at": "q = (1/5, 0, 1/9)", "equivalent_wavevectors": 8, "frequency_cm-1": 36, "speed_km_per_s": 3.4, "lifetime_ps": 8.8, "percent_of_heat": 1.8}], "heat_capacity_weighted_anharmonic_linewidth_percent_of_frequency": 1.9, "cubic_forces_at_classical_thermal_displacements_percent_of_harmonic": 13, "four_phonon_percent_of_heat_carrying_phonons_scattering": 12, "tunnelling_percent_of_conductivity": 8}, "structure": {"cell": {"a": 8.609, "c": 4.634}, "sites": [["As", "4a", 0.0978, 0.0978, 0], ["As", "4a", 0.7159, 0.7159, 0], ["O", "4a", 0.4444, 0.4444, 0], ["O", "8b", 0.0244, 0.7552, 0.6742], ["O", "8b", 0.1554, 0.264, 0.7692]], "relaxed_in": "r²SCAN", "starting_structure": "a measured one from the Crystallography Open Database"}, "ground_state": {"method": "r²SCAN", "program": "dft", "energy_above_hull_meV_per_atom": 0, "magnetic_order": "none"}, "notes_on_the_results": {"notes": ["The conductivity would be 24% higher without four-phonon scattering, and 9% lower in the relaxation-time approximation.", "Our own correction for the longest sound waves, which phono3py's mesh samples poorly, gives 11% of the conductivity.", "Tunnelling isn't calculated again for the mean values without four-phonon scattering, with one isotope of each element and in grains, but is held at 0.42 W/(m K).", "By the fitted force constants, the lowest optical mode at Γ is 20 cm⁻¹, with 80% of its kinetic energy on O (55% on O3 and 16% on O1) and 20% on As (11% on As2); and the lowest mode of the waves that double the cell, at M, is 38 cm⁻¹, with 80% of its kinetic energy on O (50% on O3 and 24% on O1) and 20% on As (16% on As2). Under 40 cm⁻¹ the fit can be off by tens of cm⁻¹, and can hide a weak instability.", "A separate calculation of its harmonic spectrum, by frozen waves, found no imaginary mode at its own wavevectors."]}, "run_times": {"this_property": ["Drawing of randomly displaced supercells: 3 s on 4 vCPUs (AMD EPYC).", "r²SCAN single point, 54 runs: from 9 s (84 atoms, 3 k-points) to 49 s (140 atoms, 2×2×2 k-mesh) on 16 vCPUs (AMD EPYC), summing to 16 min.", "r²SCAN DFPT permittivity and Born charges with their ground state (28 atoms, 54 k-points, further k-points of its own for the field's response): 47 s on 16 vCPUs (AMD EPYC).", "phono3py and FourPhonon, phonon Boltzmann transport with three-phonon scattering and randomly sampled four-phonon processes, after a fit of force constants to given forces (28 atoms, 225 three-phonon q-points): 4.5 min on 16 vCPUs (AMD EPYC).", "Together these used 5.7 vCPU-hours."]}}